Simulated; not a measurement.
{"formula": "GdNi2B2C", "space_group": "I4/mmm", "property": "Mössbauer parameters", "of": {"nucleus": "155Gd"}, "method": {"name": "r²SCAN", "program": "dft", "known_error": "In our tests its isomer shifts missed 17 measured ones by 0.02 mm/s on average, of a range of 0.7."}, "notes": ["The parameters are for atoms at rest. Velocities are for the γ ray of 86.5 keV. The coupling is eQVzz, for the ground level's tabulated quadrupole moment Q of +1270 mb (Stone, IAEA, INDC(NDS)-0833, 2021).", "The isomer shift is against a source in SmPd₃, from the density at the nucleus by a straight line that is fitted to the measured shifts of 17 sites. Thirteen of those sites are in closely related silicides, and none is in an oxide. In our tests on three metals, Vzz was 0.4 to 1.6 times the measured one.", "Spin–orbit coupling is left out, which can move the gradients at and beside Gd. In our tests it moved some heavy elements' by next to nothing, and Bi's in Bi₂Se₃ by over half.", "The gradients are those of the magnetic state, whose order, uneven filling of the orbitals or slight distortion can give a site a gradient or an asymmetry that the structure's symmetry forbids.", "The remaining notes are on the crystal's structure and ground state.", "r²SCAN can choose the wrong magnetic order in a metal."], "caution": "The crystal's structure or ground state is in some doubt; see the notes after the results.", "structure": {"cell": {"a": 3.566, "c": 10.261}, "sites": [["Gd", "2a", 0, 0, 0], ["Ni", "4d", 0, 0.5, 0.25], ["B", "4e", 0, 0, 0.3544], ["C", "2b", 0, 0, 0.5]], "relaxed_in": "r²SCAN", "starting_structure": "a calculated one from the Materials Project"}, "values": {"sites": {"Gd": {"isomer_shift_mm_per_s": 0.56, "quadrupole_coupling_mm_per_s": 6.3, "Vzz_1e21_V_per_m2": 14.3, "asymmetry": 0, "Vzz_axis": "along c"}}}, "ground_state": {"method": "r²SCAN", "program": "dft", "energy_above_hull_meV_per_atom": 0, "magnetic_order": "ferromagnetic", "kind_of_order_is_decided_in_this_method": false}, "notes_on_the_results": {"notes": ["No hyperfine field is given, since in our tests at Eu and Gd its contact part was 3 to 8 times the whole measured field.", "The remaining notes are on the crystal's structure and ground state.", "The magnetic order is undecided, since the lowest states are too close to rank with confidence."]}, "run_times": {"this_property": ["r²SCAN single point with electric field gradients, 2 runs (6 atoms, spin-polarised): 25 s (3,087 k-points) and 48 s (6,561 k-points) on 16 vCPUs (AMD EPYC)."]}}